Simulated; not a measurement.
{"formula": "TiFe2B4", "space_group": "Immm", "property": "electric field gradients and quadrupole couplings", "method": {"name": "r²SCAN", "program": "dft", "known_error": "In our tests on 74 crystals, none a known magnet or with a U, 83 quadrupole couplings lay typically 10% from the measured ones, but small ones can be far off, and in four salts with nearly degenerate d orbitals Fe's Mössbauer splittings were mostly 1.6 to 3 times too large."}, "notes": ["The gradients are for atoms at rest. Vzz is the tensor's principal value of largest size. A coupling is the size of eQVzz/h, for the isotope's tabulated quadrupole moment Q (Stone, IAEA, INDC(NDS)-0833, 2021). A site's number counts its element's sites in the structure's order.", "The gradients are those of the magnetic state, whose order, uneven filling of the orbitals or slight distortion can give a site a gradient or an asymmetry that the structure's symmetry forbids. Where it makes a site's atoms differ, the largest is given. An NQR line leaves out the hyperfine field of that order, which would split it.", "The remaining notes are on the crystal's structure and ground state.", "r²SCAN puts the magnetic metals Cr, Fe and Co too low in energy beside many of their compounds, so one that has been made can seem unstable, most of all where that element is among its competing phases.", "r²SCAN can give a metal moments that are too large, or that the real one lacks, and can choose the wrong order."], "caution": "Some of these results are doubtful; see the notes after them.", "structure": {"cell": {"a": 2.98, "b": 3.082, "c": 12.741}, "sites": [["Ti", "2a", 0, 0, 0], ["Fe", "4j", 0.5, 0, 0.1888], ["B", "4i", 0, 0, 0.431], ["B", "4j", 0.5, 0, 0.3585]], "relaxed_in": "r²SCAN", "starting_structure": "a calculated one from the Alexandria database"}, "values": {"sites": {"Ti": {"Vzz_1e21_V_per_m2": -1.96, "asymmetry": 0.32, "isotope": "49Ti", "quadrupole_coupling_size_MHz": 11.7, "highest_NQR_line_MHz": 2.48}, "Fe": {"Vzz_1e21_V_per_m2": -4.17, "asymmetry": 0.45}, "B1": {"Vzz_1e21_V_per_m2": -0.28, "asymmetry": 0.01, "Vzz_axis": "along a", "isotope": "11B", "quadrupole_coupling_size_MHz": 0.278, "highest_NQR_line_MHz": 0.139}, "B2": {"Vzz_1e21_V_per_m2": 0.39, "asymmetry": 0.33, "Vzz_axis": "along b", "isotope": "11B", "quadrupole_coupling_size_MHz": 0.384, "highest_NQR_line_MHz": 0.196}}}, "ground_state": {"method": "r²SCAN", "program": "dft", "energy_above_hull_meV_per_atom": 55, "magnetic_order": "ferromagnetic", "kind_of_order_is_decided_in_this_method": false}, "notes_on_the_results": {"notes": ["By Löwdin's projections, B1's p orbital along the axis of Vzz holds 0.89 electrons, and the two across it 0.92 each on average; B2's p orbital along the axis of Vzz holds 0.93 electrons, and the two across it 0.93 each on average. These counts move charge from anions to cations, so they compare only between sites with like neighbours, and to about 0.03 electron. In our tests an imbalance of under 0.2 electron followed the gradient poorly.", "At Ti and Fe, a coarser mesh of k-points may change the gradient by up to a quarter, or by 0.04 × 10²¹ V/m² where it is small.", "The remaining notes are on the crystal's structure and ground state.", "The magnetic order is undecided, since the lowest states are too close to rank with confidence."]}, "run_times": {"this_property": ["r²SCAN single point with electric field gradients, 2 runs (7 atoms, spin-polarised): 26 s (3,087 k-points) and 69 s (6,561 k-points) on 16 vCPUs (AMD EPYC).", "r²SCAN single point (7 atoms, 1,600 k-points, spin-polarised): 21 s on 16 vCPUs (AMD EPYC).", "Together these used 31 vCPU-minutes."]}}